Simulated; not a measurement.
{"formula": "TlTaS3", "space_group": "Pnma", "property": "point defect", "of": {"defect": "interstitial Tl"}, "method": {"name": "HSE06 supercell at one k-point, with the atoms held where r²SCAN left them after a search in PBEsol, and corrected for its size", "program": "VASP 6.6.1, with our DFT code for the band gap and the permittivities, and pydefect 0.10.1 for the correction"}, "notes": ["Charges from +1 to −1 were calculated, in a supercell of 60 atoms whose images lie 10.0 Å apart. There, at one mean-value k-point, away from Γ, VASP relaxed seven defect structures with PBEsol, and then, with r²SCAN, the best at each charge that the defect held. A relaxation stops, often at its first step in the second functional, once it is predicted to gain under 4 meV more in the first or 8 meV in the second, and that gain is counted. One that runs out of steps may have up to 50 meV left. The size correction (after Kumagai and Oba) uses a static permittivity of 20 to over 200 by axis.", "Only its likeliest places were calculated, so a lower one may have been missed. Only the nearest neighbours are listed, so longer bonds may be left out."], "caution": "Some of these results are doubtful; see the notes after them.", "structure": {"cell": {"a": 9.34, "b": 3.519, "c": 14.456}, "sites": [["Tl", "4c", 0.0253, 0.25, 0.1726], ["Ta", "4c", 0.3389, 0.25, 0.9305], ["S", "4c", 0.2461, 0.25, 0.7875], ["S", "4c", 0.3082, 0.25, 0.5], ["S", "4c", 0.479, 0.25, 0.0982]], "relaxed_in": "r²SCAN", "starting_structure": "a measured one from the Crystallography Open Database"}, "values": {"host_band_gap_eV": 1.09, "stable_charges": null, "transition_levels": [{"charges": "+1/0", "above_valence_band_eV": null, "below_conduction_band_eV": null}]}, "ground_state": {"method": "r²SCAN", "program": "our DFT code", "energy_above_hull_meV_per_atom": 0, "magnetic_order": "none"}, "notes_on_the_results": {"notes": ["VASP then ran HSE06 on two of the defect's structures and on the perfect cell, with the atoms held. Those are the states that were stable in r²SCAN or might become so, and the hybrid hasn't tested any other charge. The valence-band top is the perfect cell's highest level, moved by r²SCAN's step from its k-point to the true top, and the gap of 1.1 eV is HSE06's by our DFT code. These values leave out spin–orbit coupling, which hardly changes the ground state's gap.", "The study in r²SCAN has these doubts. A separate search, for the crystal's doping limits, found this defect lower, with a formation energy at the valence-band top of −0.96 eV at a charge of +4, −0.81 eV at +3 and 0.03 eV at +2. So which charges are stable isn't settled, nor is any level or energy that this undercuts. The hybrid ran only on its structures, so a level beside a charge of +4, +3 and +2 isn't settled here either.", "As the Fermi level rises through the gap, the defect's charge seems to go from +1 to 0. (+1/0) isn't settled: at a charge of 0, not every starting structure settled in the search for a distortion that traps its electron. It isn't known whether the defect can turn negative.", "Counting from the valence-band top, the study from r²SCAN's energies, in the same gap, has (+1/0) not settled.", "At a charge of +1, it has 5 S at 2.73 to 3.23 Å and 1 Tl at 3.01 Å, and one Tl atom has moved 1.2 Å away from it.", "In HSE06 some of the charge is in a band at a charge of 0, so that state is left out.", "These further numbers aren't settled. A state at a charge of 0 isn't counted, since some of the charge is in a band. If it is counted, then by HSE06's own states, at +1 and 0, (+1/0) lies 0.39 eV inside the conduction band. The energy of so spread an electron depends on the cell. At its one k-point, the perfect crystal's lowest empty level lies 0.46 eV above the conduction-band bottom, and the electron gains up to 0.09 eV by exchange with itself.", "The remaining notes are on the crystal's structure and ground state.", "Without spin–orbit coupling, a narrow gap in r²SCAN of a compound of Sb, Te, Hg or Tl can be too wide as well as too narrow."], "on_the_method": {"known_error": "This sort of defect wasn't checked systematically, but donors' levels deeper than 0.1 eV were 0.3 eV from measured ones on average, and anion vacancies' 0.5 eV."}}, "run_times": {"this_property": ["Our DFT code, r²SCAN single point (20 atoms, 20 k-points): 9 s on 4 vCPUs (AMD EPYC).", "Our DFT code, r²SCAN single point (20 atoms, 84 k-points): 19 s on 4 vCPUs (AMD EPYC).", "Our DFT code, HSE06 single point with band energies (20 atoms, 32 k-points, bands at 3 k-points): 2.1 min on 32 vCPUs (AMD EPYC).", "Our DFT code, HSE06 single point (20 atoms, 32 k-points): 93 s on 32 vCPUs (AMD EPYC).", "Our DFT code, r²SCAN single point with band energies (20 atoms, 48 k-points, bands at 4 k-points): 17 s on 4 vCPUs (AMD EPYC).", "Our DFT code, r²SCAN DFPT Γ-point phonons, permittivity and Born charges with their ground state (20 atoms, 84 k-points, 384-point k-mesh for the density and further k-points of its own for the field's response): 4.6 min on 16 vCPUs (AMD EPYC).", "Our DFT code, r²SCAN DFPT Γ-point phonons with their ground state (20 atoms, 330 k-points): 4.2 min on 16 vCPUs (AMD EPYC).", "pydefect, finite-size charge corrections, 9 runs: 2 to 4 s each on 4 vCPUs (AMD EPYC), summing to 31 s.", "Its runs, timed or not, include those on the perfect crystal, and the semilocal search for the defect's structures."]}}